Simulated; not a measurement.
{"material": "amorphous SiO₂/largely crystalline HfO₂ with an oxide layer of Mg", "family": "dipole layers between amorphous silica and largely crystalline hafnia", "design": {"dopant": "Mg", "codopant": null, "share": 50}, "added_cations_1e14_per_cm2": {"Mg": 7.26}, "method": "Learned potentials made this structure. NEP89 quenched the two films, and PET-MAD relaxed them, and then, with every mass set to 25 u, melted the middle of the stack at 5000 K, held it at 3200 K for 4.5 ps, cooled it to 1400 K in 9 ps and then to 100 K, and relaxed it. r²SCAN at 500 eV (PAW, Γ point, dipole correction) then relaxed it for up to 12 steps, towards 0.12 eV/Å. Atoms tagged 0 stayed where the potentials put them, and those tagged 2 moved as one body. A threshold shift is the vacuum step of a blank, which is the same stack with a layer of HfO₂, less this stack's.", "check_against_measurements": "This method missed its check: for six elements, differences between mean shifts were 0.32 V off, where 0.25 was allowed and predicting no change gives 0.44. That supports a large change's direction, and not its size. The other quantities are unchecked.", "limits": "There is no silicon channel, gate metal or fixed charge, and the layer was put at the interface by hand. The potentials have no explicit long-range electrostatics. PET-MAD's energies favour large dipoles more than r²SCAN's do, so it probably exaggerates differences between layers. The slab's free faces can set its gap.", "note": "This is one small glass. Its step scatters by about 0.8 V from glass to glass, so only the mean of many is a prediction. A state's shares are as the DFT code divides it among the atoms, and another division would give other shares.", "caution": "Some of these results are doubtful; see the notes after them.", "zero_of_the_shifts": "The blank only adds HfO₂ to HfO₂, which should shift nothing, yet its vacuum step lies 0.26 ± 0.05 V from that of the stack with no layer, for an unknown cause. So the zero of these shifts is unsure by about that much, and those from the blank were mostly more negative than the measured ones.", "threshold_shift_of_all_cells_V": {"mean": -0.404, "standard_error": 0.085, "cells": 128, "mean_from_the_stack_with_no_layer": -0.139}, "r2SCAN": {"vacuum_step_hafnia_less_silica_eV": -0.859, "slab_gap_eV": 4.559, "highest_filled_state_shares": {"Si": 0.0, "O": 0.95, "Hf": 0.05, "Mg": 0.0}, "lowest_empty_state_shares": {"Si": 0.0, "O": 0.39, "Hf": 0.61, "Mg": 0.0}, "threshold_shift_V": -1.053, "largest_force_left_eV_per_angstrom": 0.066, "dopants": {"Mg": {"effective_coordination_number": 4.26, "oxygen_bond_angstrom": 2.04, "share_of_its_oxygens_on_Si": 0.68, "share_of_its_oxygens_on_Hf": 0.43}}, "Si_O_Si_bridges": 40, "oxygens_on_one_Si": 16, "O_O_bonds": 0}, "structure_from_the_learned_potentials": {"cell_angstrom": [10.5, 10.5, 28.0], "elements": "Si Si O O O O Si Si O Si Si Si O O Si O O O O O Si Si Si O Si Si O O Si Si O Si O O O O O Si Si O O O O O O O O O O O Si O Si O O O Si O O O Si O O O O O O O O Si Si O O O O O O O O Hf Hf O Hf Hf O O Hf O O Hf Hf O O O Hf O O O O O O O Hf O O Hf Hf Hf Hf O O Hf Hf O O O Hf Hf O O O O O O Hf O O Hf Hf O O O O Hf O O Hf O O O Hf O Hf O Mg O O Mg O Mg O Mg Mg Mg Mg O O O O Mg", "tags": "0101000101110111110101010110000011101111000110111011010110100001100110101222221122222221122112121212111111122221122122211121221212122111112211111111111111111111", "positions_angstrom": [[0.085, 1.847, 6.454], [1.071, 8.16, 9.484], [5.733, 1.923, 9.117], [3.045, 1.433, 11.783], [9.48, 2.924, 5.823], [9.494, 8.159, 6.394], [8.336, 3.964, 6.45], [0.28, 5.915, 13.957], [6.788, 7.422, 6.165], [2.966, 2.975, 11.439], [6.824, 1.533, 10.315], [3.975, 9.747, 13.847], [6.843, 3.628, 5.876], [4.338, 6.283, 12.084], [4.671, 7.792, 11.553], [6.264, 4.824, 13.391], [8.57, 8.392, 10.827], [0.988, 7.361, 13.762], [8.656, 5.58, 6.346], [4.037, 8.835, 15.164], [0.212, 9.227, 6.746], [10.462, 4.092, 11.583], [4.4, 2.756, 8.722], [9.285, 3.348, 12.52], [8.275, 7.118, 6.826], [8.71, 6.999, 9.927], [1.436, 8.901, 10.848], [4.267, 8.167, 5.383], [3.259, 9.254, 6.133], [3.869, 7.798, 8.502], [1.657, 8.867, 6.022], [5.261, 3.991, 6.136], [8.453, 1.079, 13.72], [8.084, 5.747, 10.663], [1.498, 3.623, 11.638], [4.216, 2.88, 5.511], [3.841, 8.877, 12.429], [9.213, 10.094, 13.655], [2.66, 4.428, 15.209], [3.571, 3.348, 9.973], [1.594, 2.156, 5.905], [10.28, 0.24, 6.258], [2.362, 7.375, 8.929], [4.582, 7.946, 9.943], [5.214, 0.275, 13.765], [8.092, 7.309, 8.446], [8.336, 1.696, 9.693], [5.824, 2.522, 15.078], [6.538, 2.541, 11.56], [3.715, 9.208, 7.704], [9.493, 2.373, 13.88], [7.89, 9.282, 13.151], [5.203, 6.975, 6.062], [8.844, 3.059, 15.176], [8.313, 3.641, 8.031], [6.224, 8.012, 11.838], [7.348, 9.128, 11.633], [0.012, 2.103, 8.056], [10.387, 7.043, 9.859], [4.516, 6.73, 7.502], [3.172, 1.799, 6.182], [5.078, 5.465, 5.437], [3.427, 1.845, 7.793], [10.416, 5.582, 12.325], [9.979, 3.734, 10.073], [3.462, 0.288, 5.626], [4.916, 3.97, 7.749], [2.41, 10.271, 14.012], [6.809, 10.476, 10.877], [9.313, 2.744, 8.924], [4.684, 5.109, 13.141], [0.502, 9.185, 8.364], [0.48, 1.878, 13.913], [4.411, 4.319, 20.804], [1.934, 2.564, 22.562], [4.743, 6.069, 22.616], [9.993, 2.562, 22.616], [1.934, 6.066, 22.562], [3.9, 5.324, 14.564], [9.51, 6.1, 17.098], [3.3, 9.566, 21.089], [7.183, 9.567, 22.56], [5.888, 7.815, 22.19], [0.637, 4.311, 22.191], [4.411, 0.817, 20.805], [1.883, 7.816, 20.603], [0.636, 7.812, 22.19], [2.912, 7.763, 17.027], [8.191, 0.772, 16.861], [0.639, 0.812, 22.192], [8.551, 9.565, 21.089], [3.05, 0.67, 16.832], [5.766, 9.511, 18.739], [9.663, 0.813, 20.804], [4.549, 2.315, 16.763], [7.133, 7.812, 20.603], [5.598, 0.494, 16.727], [1.934, 9.564, 22.562], [10.357, 9.92, 12.574], [7.185, 6.067, 22.563], [7.946, 4.542, 16.942], [0.36, 7.868, 16.749], [6.766, 4.29, 18.523], [5.723, 6.017, 18.877], [5.768, 2.423, 18.445], [1.552, 7.85, 18.507], [1.537, 4.309, 18.492], [3.3, 6.068, 21.089], [5.886, 0.815, 22.191], [4.742, 9.565, 22.616], [7.181, 2.564, 22.561], [4.313, 9.405, 17.238], [9.546, 9.534, 17.12], [9.994, 6.063, 22.614], [1.883, 4.315, 20.606], [0.076, 4.264, 17.026], [8.55, 2.562, 21.09], [8.551, 6.063, 21.088], [4.74, 2.568, 22.617], [8.313, 9.589, 18.919], [3.01, 2.67, 18.64], [5.241, 4.367, 16.936], [9.661, 4.311, 20.805], [8.263, 2.576, 18.884], [3.3, 2.567, 21.089], [7.133, 0.814, 20.605], [0.464, 2.54, 18.788], [5.886, 4.316, 22.192], [9.5, 2.573, 17.231], [7.131, 4.316, 20.606], [8.28, 6.062, 18.938], [1.883, 0.817, 20.604], [9.662, 7.814, 20.802], [6.94, 7.755, 18.516], [1.344, 4.745, 14.359], [3.011, 6.028, 18.999], [6.909, 0.698, 18.475], [2.594, 4.97, 16.739], [4.412, 7.817, 20.802], [9.993, 9.562, 22.616], [1.704, 0.902, 18.435], [0.459, 6.125, 18.642], [4.285, 6.109, 17.43], [9.636, 9.636, 15.112], [0.144, 8.025, 12.044], [5.501, 7.679, 17.027], [0.518, 9.649, 18.573], [1.716, 10.486, 12.132], [9.565, 5.938, 14.994], [7.448, 4.341, 11.82], [8.306, 7.846, 17.021], [1.747, 1.237, 15.211], [1.893, 8.295, 15.255], [7.03, 4.095, 15.23], [5.213, 2.107, 13.101], [3.049, 9.572, 18.919], [4.026, 3.699, 12.536], [2.995, 2.856, 15.343], [0.363, 1.031, 16.774], [6.801, 0.78, 15.123]]}, "structure_after_r2SCAN": {"cell_angstrom": [10.5, 10.5, 28.0], "elements": "Si Si O O O O Si Si O Si Si Si O O Si O O O O O Si Si Si O Si Si O O Si Si O Si O O O O O Si Si O O O O O O O O O O O Si O Si O O O Si O O O Si O O O O O O O O Si Si O O O O O O O O Hf Hf O Hf Hf O O Hf O O Hf Hf O O O Hf O O O O O O O Hf O O Hf Hf Hf Hf O O Hf Hf O O O Hf Hf O O O O O O Hf O O Hf Hf O O O O Hf O O Hf O O O Hf O Hf O Mg O O Mg O Mg O Mg Mg Mg Mg O O O O Mg", "tags": "0101000101110111110101010110000011101111000110111011010110100001100110101222221122222221122112121212111111122221122122211121221212122111112211111111111111111111", "positions_angstrom": [[0.085, 1.847, 6.454], [1.08, 8.166, 9.469], [5.733, 1.923, 9.117], [2.98, 1.543, 11.71], [9.48, 2.924, 5.823], [9.494, 8.159, 6.394], [8.336, 3.964, 6.45], [0.301, 6.054, 13.817], [6.788, 7.422, 6.165], [2.935, 3.083, 11.38], [6.831, 1.539, 10.299], [3.991, 9.874, 13.683], [6.843, 3.628, 5.876], [4.293, 6.373, 11.963], [4.698, 7.872, 11.483], [6.255, 4.938, 13.247], [8.582, 8.383, 10.84], [1.004, 7.497, 13.623], [8.656, 5.58, 6.346], [4.113, 8.958, 14.984], [0.212, 9.227, 6.746], [10.458, 4.227, 11.482], [4.4, 2.756, 8.722], [9.275, 3.486, 12.411], [8.275, 7.118, 6.826], [8.729, 7.006, 9.908], [1.452, 8.931, 10.809], [4.267, 8.167, 5.383], [3.259, 9.254, 6.133], [3.869, 7.798, 8.502], [1.657, 8.867, 6.022], [5.261, 3.991, 6.136], [8.464, 1.215, 13.572], [8.118, 5.737, 10.608], [1.502, 3.792, 11.553], [4.216, 2.88, 5.511], [3.871, 9.004, 12.276], [9.241, 10.245, 13.516], [2.676, 4.566, 15.056], [3.576, 3.42, 9.927], [1.594, 2.156, 5.905], [10.28, 0.24, 6.258], [2.362, 7.375, 8.929], [4.658, 8.005, 9.879], [5.209, 0.42, 13.602], [8.092, 7.309, 8.446], [8.352, 1.702, 9.705], [5.868, 2.659, 14.92], [6.549, 2.571, 11.52], [3.715, 9.208, 7.704], [9.513, 2.499, 13.742], [7.906, 9.382, 13.126], [5.203, 6.975, 6.062], [8.883, 3.19, 15.038], [8.313, 3.641, 8.031], [6.244, 8.042, 11.846], [7.361, 9.158, 11.62], [0.012, 2.103, 8.056], [10.393, 7.059, 9.821], [4.516, 6.73, 7.502], [3.172, 1.799, 6.182], [5.078, 5.465, 5.437], [3.427, 1.845, 7.793], [10.411, 5.716, 12.209], [10.005, 3.78, 9.994], [3.462, 0.288, 5.626], [4.916, 3.97, 7.749], [2.409, 10.347, 13.868], [6.812, 10.475, 10.824], [9.313, 2.744, 8.924], [4.679, 5.22, 13.019], [0.502, 9.185, 8.364], [0.495, 1.992, 13.739], [4.496, 4.478, 20.589], [2.02, 2.723, 22.346], [4.829, 6.228, 22.4], [10.078, 2.72, 22.401], [2.02, 6.225, 22.347], [3.915, 5.478, 14.44], [9.554, 6.252, 16.924], [3.386, 9.725, 20.873], [7.269, 9.726, 22.345], [5.974, 7.974, 21.975], [0.722, 4.47, 21.976], [4.496, 0.976, 20.59], [1.968, 7.975, 20.388], [0.721, 7.971, 21.975], [2.961, 7.9, 16.816], [8.241, 0.903, 16.648], [0.724, 0.971, 21.976], [8.637, 9.724, 20.873], [3.093, 0.794, 16.623], [5.831, 9.654, 18.542], [9.748, 0.972, 20.588], [4.576, 2.45, 16.615], [7.219, 7.971, 20.388], [5.64, 0.636, 16.546], [2.02, 9.723, 22.346], [10.302, 10.077, 12.355], [7.27, 6.226, 22.348], [7.96, 4.751, 16.741], [0.411, 8.005, 16.57], [6.814, 4.442, 18.323], [5.781, 6.172, 18.666], [5.838, 2.564, 18.249], [1.622, 7.986, 18.311], [1.579, 4.464, 18.305], [3.385, 6.227, 20.874], [5.971, 0.974, 21.976], [4.828, 9.724, 22.4], [7.266, 2.723, 22.345], [4.376, 9.544, 17.039], [9.615, 9.678, 16.936], [10.079, 6.222, 22.398], [1.969, 4.474, 20.39], [0.103, 4.414, 16.853], [8.635, 2.721, 20.874], [8.636, 6.222, 20.873], [4.826, 2.727, 22.402], [8.386, 9.75, 18.714], [3.09, 2.82, 18.399], [5.272, 4.5, 16.746], [9.746, 4.47, 20.59], [8.329, 2.738, 18.67], [3.386, 2.726, 20.873], [7.218, 0.973, 20.389], [0.538, 2.682, 18.603], [5.971, 4.475, 21.977], [9.571, 2.702, 17.046], [7.216, 4.476, 20.39], [8.346, 6.228, 18.734], [1.969, 0.976, 20.388], [9.747, 7.973, 20.586], [6.996, 7.906, 18.307], [1.359, 4.881, 14.211], [3.079, 6.194, 18.791], [6.971, 0.836, 18.272], [2.612, 5.122, 16.573], [4.497, 7.976, 20.587], [10.078, 9.722, 22.4], [1.769, 1.043, 18.234], [0.518, 6.274, 18.459], [4.346, 6.257, 17.22], [9.792, 9.806, 14.931], [0.077, 8.147, 11.958], [5.559, 7.825, 16.823], [0.59, 9.798, 18.373], [1.688, 10.577, 11.998], [9.573, 6.083, 14.829], [7.437, 4.369, 11.735], [8.356, 8.016, 16.813], [1.782, 1.362, 15.026], [1.924, 8.459, 15.073], [7.038, 4.243, 15.075], [5.208, 2.251, 13.02], [3.12, 9.714, 18.713], [4.012, 3.806, 12.454], [3.023, 2.998, 15.169], [0.423, 1.185, 16.589], [6.821, 0.911, 14.948]]}, "notes_on_the_results": {"known_limit": "The melt's height was fixed by an assumed volume for each oxide, mostly near its crystal's, so the added thickness largely repeats that input, and says little about which volumes suit a glass. Also, the blank's own HfO₂ opens about two Si–O–Si bridges a cell, and leaves about four more oxygens on one Si, so a gain in bridges against the blank needn't mean that a layer makes any. "}, "run_times": ["melt and quench of 2 cells with the learned potential PET-MAD, 64 runs (160 atoms): 1,959 to 4,689 s each on 4 vCPUs (AMD EPYC, Intel Xeon).", "r²SCAN relaxation, 128 runs (160 atoms): 95 to 532 s each on 16 vCPUs (AMD EPYC, Intel Xeon).", "HSE06 single point, 4 runs (160 atoms): 400 to 609 s each on 16 vCPUs (AMD EPYC, Intel Xeon)."]}